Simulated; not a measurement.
{"formula": "LaMgGe2", "space_group": "Pnma", "property": "Bader charges", "method": {"name": "r²SCAN, with Bader's analysis of the density", "program": "our DFT code", "known_error": "In our tests on over 100 crystals, our DFT code's and VASP's mean charges of an element differed by 0.01 e in the median, and by about 0.3 e at most, in perchlorates, where our DFT code's match a calculation with all the electrons."}, "notes": ["Sites are numbered by element in the order of the structure's list, and are given only where an element's atoms differ by 0.05 e or more.", "A Bader charge is not an oxidation state: in a salt it's usually smaller, and in an alloy it also counts how the atoms share the space.", "Our own script averages the atoms' charges, and gives any maximum of the density on a bond between two like atoms of a non-metal or metalloid to those atoms.", "Electrons between the atoms, as in an electride, count as an atom's unless the density has a maximum there."], "caution": "The crystal's structure or ground state is in some doubt; see the notes after the results.", "structure": {"cell": {"a": 8.245, "b": 4.014, "c": 11.073}, "sites": [["La", "4c", 0.1222, 0.25, 0.1413], ["Mg", "4c", 0.4933, 0.25, 0.8931], ["Ge", "4c", 0.1739, 0.25, 0.8101], ["Ge", "4c", 0.2423, 0.25, 0.4442]], "relaxed_in": "r²SCAN", "starting_structure": "a calculated one from the Alexandria database"}, "values": {"mean_charges_e": {"La": 1.38, "Mg": 1.5, "Ge": -1.44}, "charges_of_unlike_sites_e": {"Ge1": -1.32, "Ge2": -1.57}, "mean_basin_volumes_Å3": {"La": 24.0, "Mg": 7.4, "Ge": 30.1}}, "ground_state": {"method": "r²SCAN", "program": "our DFT code", "energy_above_hull_meV_per_atom": 53, "magnetic_order": "none"}, "notes_on_the_results": {"notes": ["The remaining notes are on the crystal's structure and ground state.", "Another structure of this formula, one built by analogy with a form of LaMgSi₂, in space group I4_1/amd, lies 44 meV per atom below the crystal."]}, "run_times": {"this_property": ["Our DFT code, r²SCAN single point with Bader charges (16 atoms, 264 k-points): 40 s on 16 vCPUs (Intel Xeon)."]}}